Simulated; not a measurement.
{"material": "amorphous SiO₂/largely crystalline HfO₂ with an oxide layer of 50% Sr and 50% Ta", "family": "dipole layers between amorphous silica and largely crystalline hafnia", "design": {"dopant": "Ta", "codopant": "Sr", "share": 50}, "added_cations_1e14_per_cm2": {"Sr": 3.63, "Ta": 3.63}, "method": "Learned potentials made this structure. NEP89 quenched the two films, and PET-MAD relaxed them, and then, with every mass set to 25 u, melted the middle of the stack at 5000 K, held it at 3200 K for 4.5 ps, cooled it to 1400 K in 9 ps and then to 100 K, and relaxed it. r²SCAN at 500 eV (PAW, Γ point, dipole correction) then relaxed it for up to 12 steps, towards 0.12 eV/Å. Atoms tagged 0 stayed where the potentials put them, and those tagged 2 moved as one body. The undoped stacks' and crystalline oxides' values were calculated beforehand in the DFT code, with the same PAW files. A threshold shift is the vacuum step of a blank, which is the same stack with a layer of HfO₂, less this stack's.", "check_against_measurements": "This method missed its check: for six elements, differences between mean shifts were 0.32 V off, where 0.25 was allowed and predicting no change gives 0.44. That supports a large change's direction, and not its size. The other quantities are unchecked. Measured with Sr alone, in other stacks: the most negative of five caps of unknown dose (Kirsch et al., Applied Physics Letters, 2008), whose shifts were 0.25 to 0.6 V in size (Sivasubramani et al., VLSI Symposium 2007).", "limits": "There is no silicon channel, gate metal or fixed charge, and the layer was put at the interface by hand. The potentials have no explicit long-range electrostatics. PET-MAD's energies favour large dipoles more than r²SCAN's do, so it probably exaggerates differences between layers. The slab's free faces can set its gap. The melt's height is fixed by an assumed volume for each oxide, which the added thickness mostly repeats.", "note": "This is one small glass. Its step scatters from glass to glass by 0.6 to 1.2 V, depending on the layer, so only the mean of many is a prediction. A state's shares are as the DFT code divides it among the atoms, and another division would give other shares.", "zero_of_the_shifts": "The blank only adds HfO₂ to HfO₂, which should shift nothing, yet its vacuum step lies 0.26 ± 0.05 V from that of the stack with no layer, for an unknown cause. So the zero of these shifts is unsure by about that much, and those from the blank were mostly more negative than the measured ones.", "threshold_shift_of_all_cells_V": {"mean": -0.627, "standard_error": 0.074, "cells": 128, "mean_from_the_stack_with_no_layer": -0.362}, "r2SCAN": {"vacuum_step_hafnia_less_silica_eV": -0.424, "slab_gap_eV": 3.881, "highest_filled_state_shares": {"O": 0.95, "Si": 0.0, "Hf": 0.04, "Ta": 0.0, "Sr": 0.0}, "lowest_empty_state_shares": {"O": 0.36, "Si": 0.01, "Hf": 0.06, "Ta": 0.56, "Sr": 0.01}, "threshold_shift_V": -1.353, "largest_force_left_eV_per_angstrom": 0.111, "dopants": {"Sr": {"effective_coordination_number": 5.66, "oxygen_bond_angstrom": 2.586, "share_of_its_oxygens_on_Si": 0.41, "share_of_its_oxygens_on_Hf": 0.64}, "Ta": {"effective_coordination_number": 4.38, "oxygen_bond_angstrom": 1.9, "share_of_its_oxygens_on_Si": 0.24, "share_of_its_oxygens_on_Hf": 0.59}}, "Si_O_Si_bridges": 43, "oxygens_on_one_Si": 11, "O_O_bonds": 0}, "structure_from_the_learned_potentials": {"cell_angstrom": [10.5, 10.5, 30.0], "elements": "O O Si O Si Si Si O O O O Si O O O O O O O Si O Si O Si O Si Si O O Si O Si O O O O O Si O O Si O Si Si O O Si O O O O Si Si O O O Si O Si O O O O O O O O Si O Si Si O O O O O Hf O O Hf Hf Hf O O Hf O O O O O Hf O O Hf Hf Hf Hf O O O O O Hf O Hf O O O Hf O O O O O O O Hf Hf Hf Hf Hf O Hf Hf O O O O O O Hf O O Hf O O O Hf O O Hf O O O O Ta O O O Sr Sr Ta Sr O O O Ta Sr O O O O O O Ta O", "tags": "1010111001001001011010101001001001000011101110100000010011100111011000101121211111112112222112121211112112212112222211111121211111112111122111111111111111111111111111", "positions_angstrom": [[3.403, 1.14, 10.0], [4.858, 1.587, 7.722], [4.946, 6.827, 9.605], [4.294, 5.002, 6.8], [0.923, 3.186, 11.786], [4.615, 0.795, 10.983], [1.717, 8.65, 14.652], [9.667, 4.363, 6.205], [8.791, 8.791, 8.348], [8.48, 0.808, 14.347], [9.619, 6.216, 7.868], [8.195, 3.984, 6.826], [2.352, 3.801, 11.23], [8.882, 0.385, 5.254], [7.023, 5.058, 6.469], [10.239, 3.316, 10.573], [2.601, 3.229, 5.989], [4.112, 10.113, 11.972], [7.771, 2.414, 10.758], [2.325, 1.642, 6.09], [0.554, 4.017, 13.124], [7.65, 1.052, 6.099], [0.995, 1.676, 12.405], [9.894, 7.629, 8.604], [5.721, 8.424, 13.022], [5.708, 5.776, 7.057], [1.197, 8.036, 6.329], [9.668, 6.067, 12.646], [0.794, 8.129, 7.926], [0.125, 5.529, 6.774], [5.724, 8.03, 10.413], [8.999, 10.402, 8.354], [2.305, 1.253, 7.693], [2.458, 6.037, 12.551], [0.942, 1.291, 5.347], [7.701, 0.554, 7.651], [5.988, 5.991, 8.645], [3.509, 1.893, 8.6], [5.943, 0.552, 10.025], [7.868, 7.545, 11.74], [3.363, 5.014, 11.727], [0.524, 9.231, 5.476], [6.619, 8.525, 11.679], [4.555, 9.494, 13.434], [1.94, 6.93, 15.267], [8.339, 3.732, 8.422], [4.87, 2.945, 13.134], [3.242, 3.494, 8.609], [4.696, 9.592, 7.166], [5.389, 7.23, 6.396], [7.774, 2.646, 6.046], [4.857, 0.524, 6.464], [4.173, 8.086, 7.073], [8.3, 5.092, 10.648], [3.883, 7.493, 8.567], [3.593, 0.827, 5.481], [8.704, 3.628, 10.044], [6.049, 6.979, 17.065], [8.967, 6.448, 11.287], [1.544, 5.079, 7.434], [6.196, 0.616, 5.566], [7.374, 10.065, 11.727], [4.597, 4.468, 12.655], [9.908, 7.272, 10.201], [0.556, 6.672, 5.708], [8.897, 0.361, 9.904], [3.432, 2.502, 13.77], [10.387, 0.167, 5.834], [2.803, 8.039, 6.212], [2.924, 4.26, 7.204], [7.441, 0.807, 10.587], [10.269, 0.291, 7.444], [4.99, 2.86, 21.469], [8.434, 1.181, 21.993], [6.05, 4.598, 22.923], [2.548, 2.806, 22.097], [1.776, 6.345, 23.9], [5.011, 6.296, 21.201], [7.03, 2.336, 16.356], [8.723, 4.631, 19.717], [1.94, 6.288, 19.755], [3.498, 1.483, 18.045], [1.373, 10.356, 14.226], [8.575, 8.084, 21.854], [9.461, 1.096, 23.677], [2.948, 1.269, 16.041], [10.103, 9.605, 19.809], [6.049, 1.098, 22.93], [8.247, 2.846, 24.024], [3.105, 8.096, 23.861], [6.938, 6.351, 22.304], [1.143, 8.901, 16.191], [3.667, 6.353, 18.587], [1.776, 9.842, 23.903], [3.963, 8.125, 22.004], [6.939, 2.847, 22.305], [1.514, 2.766, 20.276], [8.245, 6.34, 24.02], [10.349, 5.961, 20.273], [0.652, 0.999, 20.699], [2.713, 8.11, 20.351], [1.284, 5.282, 17.891], [9.463, 4.596, 23.665], [7.704, 5.265, 15.481], [6.495, 2.706, 18.256], [3.101, 1.094, 23.851], [0.024, 2.838, 22.961], [7.476, 10.091, 20.383], [6.939, 9.848, 22.308], [8.41, 4.575, 21.881], [10.039, 3.09, 20.094], [8.244, 9.842, 24.03], [0.023, 6.344, 22.964], [0.023, 9.842, 22.973], [6.048, 8.098, 22.932], [0.736, 4.591, 24.737], [3.959, 4.567, 22.008], [4.053, 1.098, 22.034], [6.778, 9.797, 18.513], [9.145, 1.054, 20.109], [0.877, 5.999, 13.701], [5.41, 0.794, 18.27], [9.461, 8.096, 23.673], [5.582, 6.406, 19.028], [3.103, 4.598, 23.849], [0.797, 7.748, 18.641], [2.531, 9.9, 22.024], [2.58, 6.315, 22.042], [4.604, 3.165, 18.141], [3.083, 1.279, 20.101], [0.47, 6.95, 16.792], [4.965, 9.849, 21.516], [0.736, 1.096, 24.746], [9.298, 7.716, 19.792], [5.208, 0.175, 14.296], [0.721, 8.117, 13.46], [8.237, 8.418, 18.205], [1.775, 2.843, 23.898], [0.734, 8.091, 24.745], [6.914, 4.758, 18.448], [1.691, 9.846, 19.974], [7.449, 2.787, 20.157], [2.683, 4.465, 20.296], [9.356, 3.548, 17.695], [5.058, 2.095, 11.772], [1.948, 1.609, 14.537], [9.174, 6.09, 18.076], [4.124, 5.816, 10.536], [7.512, 6.431, 20.265], [3.741, 8.317, 17.1], [9.518, 10.099, 16.593], [0.494, 3.767, 17.025], [10.058, 10.107, 12.546], [9.236, 7.599, 15.89], [3.377, 8.823, 14.326], [6.943, 10.049, 16.348], [7.853, 6.525, 16.725], [8.718, 3.629, 14.236], [6.211, 2.675, 13.966], [5.475, 8.398, 19.106], [1.62, 2.591, 18.174], [0.535, 2.433, 15.513], [2.568, 10.122, 18.248], [8.273, 0.915, 18.322], [6.794, 0.967, 15.113], [0.151, 5.098, 15.576]]}, "structure_after_r2SCAN": {"cell_angstrom": [10.5, 10.5, 30.0], "elements": "O O Si O Si Si Si O O O O Si O O O O O O O Si O Si O Si O Si Si O O Si O Si O O O O O Si O O Si O Si Si O O Si O O O O Si Si O O O Si O Si O O O O O O O O Si O Si Si O O O O O Hf O O Hf Hf Hf O O Hf O O O O O Hf O O Hf Hf Hf Hf O O O O O Hf O Hf O O O Hf O O O O O O O Hf Hf Hf Hf Hf O Hf Hf O O O O O O Hf O O Hf O O O Hf O O Hf O O O O Ta O O O Sr Sr Ta Sr O O O Ta Sr O O O O O O Ta O", "tags": "1010111001001001011010101001001001000011101110100000010011100111011000101121211111112112222112121211112112212112222211111121211111112111122111111111111111111111111111", "positions_angstrom": [[3.443, 1.18, 10.015], [4.858, 1.587, 7.722], [4.989, 6.907, 9.594], [4.294, 5.002, 6.8], [0.982, 3.429, 11.804], [4.697, 0.97, 10.991], [1.871, 8.939, 14.669], [9.667, 4.363, 6.205], [8.791, 8.791, 8.348], [8.671, 1.1, 14.32], [9.619, 6.216, 7.868], [8.195, 3.984, 6.826], [2.418, 4.02, 11.26], [8.882, 0.385, 5.254], [7.023, 5.058, 6.469], [10.357, 3.387, 10.52], [2.601, 3.229, 5.989], [4.229, 10.33, 12.031], [7.898, 2.454, 10.782], [2.325, 1.642, 6.09], [0.527, 4.362, 13.042], [7.65, 1.052, 6.099], [1.105, 1.97, 12.504], [9.894, 7.629, 8.604], [5.764, 8.523, 12.982], [5.708, 5.776, 7.057], [1.197, 8.036, 6.329], [9.673, 6.434, 12.72], [0.794, 8.129, 7.926], [0.125, 5.529, 6.774], [5.692, 8.193, 10.333], [8.999, 10.402, 8.354], [2.305, 1.253, 7.693], [2.556, 6.254, 12.607], [0.942, 1.291, 5.347], [7.701, 0.554, 7.651], [5.988, 5.991, 8.645], [3.509, 1.893, 8.6], [6.012, 0.683, 10.034], [7.755, 7.507, 11.559], [3.429, 5.215, 11.771], [0.524, 9.231, 5.476], [6.625, 8.603, 11.616], [4.727, 9.691, 13.457], [2.012, 7.264, 15.24], [8.339, 3.732, 8.422], [4.991, 3.175, 13.062], [3.242, 3.494, 8.609], [4.696, 9.592, 7.166], [5.389, 7.23, 6.396], [7.774, 2.646, 6.046], [4.857, 0.524, 6.464], [4.173, 8.086, 7.073], [8.442, 5.112, 10.706], [3.883, 7.493, 8.567], [3.593, 0.827, 5.481], [8.798, 3.667, 10.045], [6.206, 7.596, 17.077], [9.002, 6.538, 11.295], [1.544, 5.079, 7.434], [6.196, 0.616, 5.566], [7.439, 10.105, 11.696], [4.713, 4.703, 12.644], [9.961, 7.305, 10.192], [0.556, 6.672, 5.708], [8.952, 0.404, 9.881], [3.576, 2.731, 13.724], [10.387, 0.167, 5.834], [2.803, 8.039, 6.212], [2.924, 4.26, 7.204], [7.518, 0.866, 10.594], [10.269, 0.291, 7.444], [5.222, 3.534, 21.47], [8.659, 1.876, 21.984], [6.269, 5.271, 22.926], [2.777, 3.47, 22.102], [1.994, 7.018, 23.903], [5.219, 6.966, 21.214], [7.279, 2.78, 16.225], [8.946, 5.254, 19.736], [2.133, 6.925, 19.784], [3.773, 2.096, 18.051], [1.564, 10.665, 14.277], [8.794, 8.73, 21.853], [9.679, 1.769, 23.681], [3.224, 1.651, 16.071], [10.363, 10.236, 19.789], [6.267, 1.771, 22.934], [8.465, 3.519, 24.028], [3.323, 8.769, 23.865], [7.157, 7.024, 22.308], [1.347, 9.262, 16.219], [3.84, 6.992, 18.599], [1.994, 10.515, 23.907], [4.175, 8.8, 22.005], [7.157, 3.52, 22.309], [1.762, 3.417, 20.267], [8.463, 7.013, 24.024], [10.554, 6.572, 20.327], [0.868, 1.671, 20.739], [2.877, 8.762, 20.369], [1.424, 5.744, 17.913], [9.681, 5.27, 23.668], [7.746, 5.747, 15.476], [6.801, 3.3, 18.124], [3.319, 1.767, 23.854], [0.242, 3.511, 22.965], [7.73, 10.739, 20.406], [7.157, 10.521, 22.312], [8.627, 5.21, 21.889], [10.297, 3.75, 20.024], [8.462, 10.515, 24.034], [0.241, 7.017, 22.968], [0.241, 10.515, 22.976], [6.266, 8.771, 22.935], [0.954, 5.264, 24.741], [4.178, 5.232, 22.027], [4.286, 1.774, 22.051], [6.992, 10.386, 18.566], [9.377, 1.69, 20.1], [0.936, 6.33, 13.697], [5.691, 1.436, 18.345], [9.679, 8.769, 23.677], [5.752, 7.044, 19.05], [3.321, 5.271, 23.853], [0.951, 8.27, 18.629], [2.77, 10.573, 22.037], [2.795, 6.97, 22.047], [4.908, 3.761, 17.952], [3.332, 1.943, 20.102], [0.585, 7.369, 16.836], [5.192, 10.52, 21.514], [0.954, 1.769, 24.75], [9.535, 8.335, 19.808], [5.497, 0.336, 14.264], [0.882, 8.46, 13.435], [8.435, 8.977, 18.266], [1.993, 3.516, 23.901], [0.953, 8.764, 24.748], [7.152, 5.443, 18.326], [1.931, 10.535, 20.021], [7.669, 3.461, 20.092], [2.919, 5.111, 20.296], [9.462, 4.017, 17.63], [5.116, 2.333, 11.684], [2.132, 1.909, 14.605], [9.4, 6.612, 18.101], [4.16, 5.948, 10.541], [7.702, 7.036, 20.276], [3.902, 8.94, 17.112], [9.729, 10.508, 16.66], [0.647, 4.217, 17.05], [10.236, 10.442, 12.591], [9.358, 8.011, 15.946], [3.537, 9.112, 14.384], [7.11, 10.529, 16.429], [7.944, 6.929, 16.785], [8.795, 4.035, 14.354], [6.342, 2.902, 13.87], [5.66, 9.016, 19.15], [1.876, 3.124, 18.175], [0.78, 2.819, 15.58], [2.812, 10.736, 18.295], [8.516, 1.486, 18.312], [6.994, 1.311, 15.07], [0.268, 5.461, 15.561]]}, "run_times": ["melt and quench of 2 cells with the learned potential PET-MAD, 64 runs (166 atoms): 3,141 to 6,192 s each on 4 vCPUs (AMD EPYC).", "r²SCAN relaxation, 128 runs (166 atoms): 117 to 1,399 s each on 16 vCPUs (AMD EPYC, Intel Xeon).", "HSE06 single point, 4 runs (166 atoms): 472 to 750 s each on 16 vCPUs (AMD EPYC, Intel Xeon)."]}